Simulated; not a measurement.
{"formula": "Zr3RhIrIn3", "space_group": "P-6", "property": "phonon-limited electrical resistivity", "method": {"name": "Harmonic phonons and their coupling to the electrons by linear response in PBEsol, with spin–orbit coupling, and then the Boltzmann equation, whose result our own script scales to the converged plasma energy", "program": "dft", "known_error": "In our tests on 16 heavy metals it gave 0.6 to 1.3 times the measured resistivities, and typically 0.85 times."}, "notes": ["Rh and Ir are ordered here on sites with like surroundings, over which a real sample may mix them at random. The resistivity is the ordered model's. Scattering by disorder is left out, and can far outweigh the phonons', so the disordered alloy's may be many times higher.", "The mesh of phonons stands for a supercell 13 Å wide. The electrons' smearing of 0.4 eV, with which the phonons were calculated, can hide a weak charge-density wave. For the sums over the Fermi surface, the phonons and their coupling were interpolated onto a much denser mesh.", "The resistivity that is given without an axis is the inverse of the conductivity's mean over directions, the mean free path is a mean too, and the plasma energy a root mean square.", "In our tests on 19 superconductors, which were without spin–orbit coupling, λ in PBEsol missed the value inferred from experiment by a factor of 1.4 on average.", "It's in PBEsol since we don't run r²SCAN's linear response with spin–orbit coupling."], "caution": "Some of these results are doubtful; see the notes after them.", "values": {"resistivity_300K_microohm_cm": 38, "resistivity_by_axis_300K_microohm_cm": {"a": 69, "c": 20}, "resistivity_rise_300K_percent_per_K": 0.35, "resistivity_77K_microohm_cm": 6.6, "resistivity_of_8nm_wire_along_best_of_three_axes_300K_microohm_cm": 27, "current_weighted_mean_free_path_300K_nm": 6.5, "drude_lifetime_300K_fs": 13, "electronic_thermal_conductivity_by_wiedemann_franz_300K_W_per_m_K": 19, "plasma_energy_eV": 3.1, "plasma_energy_by_axis_eV": {"a": 2.2, "c": 4.4}, "root_mean_square_fermi_speed_1e6_m_per_s": 0.43, "states_of_both_spins_at_fermi_level_per_eV_per_atom": 0.4, "electron_phonon_coupling_lambda": 0.3, "transport_electron_phonon_coupling": 0.33, "phonon_energy_below_which_half_of_the_transport_coupling_lies_meV": 14, "phonon_energy_below_which_half_of_the_resistivity_at_77K_lies_meV": 12}, "structure": {"cell": {"a": 7.469, "c": 3.33}, "sites": [["Zr", "3j", 0.0911, 0.3353, 0], ["Rh", "1b", 0, 0, 0.5], ["Ir", "1d", "1/3", "2/3", 0.5], ["In", "3k", 0.4332, 0.3304, 0.5]], "relaxed_in": "r²SCAN", "starting_structure": "a calculated one from the Open Quantum Materials Database"}, "ground_state": {"method": "r²SCAN", "program": "dft", "energy_above_hull_meV_per_atom": 0, "magnetic_order": "none"}, "notes_on_the_results": {"notes": ["The values aren't for the structure given, but for the one to which it relaxes again in PBEsol without spin–orbit coupling, where its volume is 2.5% smaller.", "In μΩ cm, the resistivity is 1207 times the transport coupling, λ_tr, over the square of the plasma energy in eV, times 0.97 for how fully 300 K excites the phonons, and times 0.95 for the rest: the current favours the states that scatter least, and the bands change within kT of the Fermi level. The rise with temperature and the value at 77 K are by Ziman's formula, which at 77 K lay 10 to 80% above the full Boltzmann equation in our tests.", "The wire is a square one along c, the best of three directions at right angles, whose walls scatter every electron diffusely. Wires in other directions may differ: in our two tests on cubic metals, they gave up to 7% more in NiAl, and about twice as much in ReO₃.", "The mean free path isn't scaled to the converged plasma energy, and its convergence with the mesh for the Fermi surface wasn't checked. With an eighth of the points on the mesh for the Fermi surface, the resistivity comes out 4% higher, and changes by up to 6% along single directions, and the wire's differs by 4%. That is usually mostly the coarser mesh's own error, and no error bar. The full mesh's density of states is within 3% of the converged one. The phonons' own mesh wasn't refined."]}, "run_times": {"this_property": ["PBEsol single point, 2 runs (8 atoms): 6 s (63 k-points) and 29 s (735 k-points) on 4 vCPUs (Intel Xeon).", "PBEsol relaxation (8 atoms, 275 k-points, 5 steps): 18 s on 4 vCPUs (Intel Xeon).", "PBEsol+SOC DFPT electron–phonon coupling with its ground state, Boltzmann resistivity and Eliashberg equations (8 atoms, 432 k-points, 16-point q-mesh, 5,488-point fine k- and q-mesh): 48 min on 60 vCPUs (Intel Xeon).", "Together these used 48 vCPU-hours."]}}